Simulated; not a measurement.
{"material": "amorphous SiO₂/largely crystalline HfO₂ with an oxide layer of 75% La and 25% Ga", "family": "dipole layers between amorphous silica and largely crystalline hafnia", "design": {"dopant": "La", "codopant": "Ga", "share": 25}, "added_cations_1e14_per_cm2": {"Ga": 1.81, "La": 5.44}, "method": "Learned potentials made this structure. NEP89 quenched the two films, and PET-MAD relaxed them, and then, with every mass set to 25 u, melted the middle of the stack at 5000 K, held it at 3200 K for 4.5 ps, cooled it to 1400 K in 9 ps and then to 100 K, and relaxed it. r²SCAN at 500 eV (PAW, Γ point, dipole correction) then relaxed it for up to 12 steps, towards 0.12 eV/Å. Atoms tagged 0 stayed where the potentials put them, and those tagged 2 moved as one body. The undoped stacks' and crystalline oxides' values were calculated beforehand in the DFT code, with the same PAW files. A threshold shift is the vacuum step of a blank, which is the same stack with a layer of HfO₂, less this stack's.", "check_against_measurements": "This method missed its check: for six elements, differences between mean shifts were 0.32 V off, where 0.25 was allowed and predicting no change gives 0.44. That supports a large change's direction, and not its size. The other quantities are unchecked. No measured shift was compared for Ga.", "limits": "There is no silicon channel, gate metal or fixed charge, and the layer was put at the interface by hand. The potentials have no explicit long-range electrostatics. PET-MAD's energies favour large dipoles more than r²SCAN's do, so it probably exaggerates differences between layers. The slab's free faces can set its gap. The melt's height is fixed by an assumed volume for each oxide, which the added thickness mostly repeats.", "note": "This is one small glass. Its step scatters from glass to glass by 0.6 to 1.2 V, depending on the layer, so only the mean of many is a prediction. A state's shares are as the DFT code divides it among the atoms, and another division would give other shares.", "zero_of_the_shifts": "The blank only adds HfO₂ to HfO₂, which should shift nothing, yet its vacuum step lies 0.26 ± 0.05 V from that of the stack with no layer, for an unknown cause. So the zero of these shifts is unsure by about that much, and those from the blank were mostly more negative than the measured ones.", "threshold_shift_of_all_cells_V": {"mean": -0.557, "standard_error": 0.062, "cells": 128, "mean_from_the_stack_with_no_layer": -0.292}, "r2SCAN": {"vacuum_step_hafnia_less_silica_eV": -1.18, "slab_gap_eV": 3.994, "highest_filled_state_shares": {"O": 0.88, "Si": 0.0, "Hf": 0.0, "La": 0.09, "Ga": 0.02}, "lowest_empty_state_shares": {"O": 0.42, "Si": 0.0, "Hf": 0.56, "La": 0.0, "Ga": 0.01}, "threshold_shift_V": 0.264, "largest_force_left_eV_per_angstrom": 0.088, "dopants": {"Ga": {"effective_coordination_number": 4.13, "oxygen_bond_angstrom": 1.856, "share_of_its_oxygens_on_Si": 0.33, "share_of_its_oxygens_on_Hf": 0.56}, "La": {"effective_coordination_number": 4.95, "oxygen_bond_angstrom": 2.412, "share_of_its_oxygens_on_Si": 0.74, "share_of_its_oxygens_on_Hf": 0.39}}, "Si_O_Si_bridges": 38, "oxygens_on_one_Si": 20, "O_O_bonds": 0}, "structure_from_the_learned_potentials": {"cell_angstrom": [10.5, 10.5, 30.0], "elements": "O O O O O O O O O O Si O O Si O Si O Si Si Si O O Si O Si Si O O O O O O O O O Si Si Si Si O O O O Si Si Si Si O O O O O O Si O Si Si Si O Si Si O O O Si O O O O O O O O O Hf O O Hf O O O O Hf Hf O Hf Hf O O O O O O O Hf Hf Hf O O O Hf O O O O Hf O O O O O Hf Hf O O O O Hf O O O Hf Hf O O Hf Hf O O O Hf O Hf O O Hf Hf O Hf O Hf O O O O La La Ga O La O O O La Ga La La O O O O O O O", "tags": "11111101011001100110110011000111111010000000110010101101010001010100000021221212222211112112111112211221111222121222221121212211222221111121221111111111111111111111", "positions_angstrom": [[1.249, 1.866, 16.702], [3.636, 8.578, 15.966], [8.722, 9.48, 10.771], [0.4, 0.269, 11.169], [9.181, 6.204, 11.64], [9.43, 6.522, 14.657], [4.453, 9.65, 7.139], [10.007, 9.072, 13.178], [8.537, 1.467, 6.69], [8.04, 0.27, 12.94], [2.952, 5.907, 11.824], [7.376, 3.233, 5.378], [0.946, 4.693, 7.379], [3.007, 3.197, 13.075], [5.854, 0.23, 11.028], [6.876, 3.673, 9.301], [5.668, 2.308, 6.902], [4.918, 9.545, 11.681], [1.245, 3.762, 10.664], [7.638, 4.477, 6.418], [7.6, 4.598, 10.391], [6.992, 2.118, 9.793], [7.037, 1.801, 6.163], [3.736, 7.984, 9.198], [1.624, 1.591, 15.173], [10.02, 10.135, 9.977], [4.227, 7.091, 6.791], [0.634, 2.072, 6.971], [2.06, 8.692, 7.273], [7.653, 8.197, 13.104], [3.264, 4.788, 12.965], [4.269, 5.956, 10.869], [5.176, 9.582, 13.296], [10.095, 3.894, 10.777], [9.775, 6.998, 17.188], [10.15, 5.696, 7.403], [1.523, 5.026, 17.475], [1.544, 3.213, 7.709], [5.978, 0.838, 9.55], [6.539, 0.26, 5.786], [0.088, 8.867, 9.105], [5.784, 6.479, 8.768], [7.687, 3.846, 7.916], [4.573, 2.698, 8.028], [3.758, 10.195, 16.044], [4.879, 7.133, 9.97], [0.469, 8.68, 7.523], [9.09, 5.178, 6.278], [5.557, 8.17, 11.013], [5.279, 3.87, 8.943], [0.255, 1.198, 14.407], [10.352, 9.984, 6.747], [1.767, 2.886, 11.946], [8.597, 9.329, 12.404], [9.738, 0.863, 8.878], [9.583, 5.814, 16.096], [5.798, 6.813, 7.161], [9.119, 5.216, 10.397], [4.536, 1.378, 8.984], [9.944, 0.983, 7.277], [3.575, 8.362, 7.609], [2.576, 7.272, 12.532], [6.461, 5.6, 6.332], [4.332, 2.338, 12.958], [6.073, 9.755, 7.002], [3.395, 9.83, 11.354], [9.519, 5.755, 8.896], [6.605, 8.215, 6.85], [3.15, 3.108, 7.368], [6.627, 10.364, 8.418], [1.504, 2.949, 9.296], [10.481, 7.232, 7.006], [4.67, 1.354, 22.805], [1.152, 0.611, 19.098], [1.167, 8.075, 24.195], [1.165, 9.329, 22.612], [2.534, 3.839, 17.82], [6.416, 5.491, 23.094], [7.766, 6.182, 18.768], [1.17, 6.604, 22.807], [6.416, 4.116, 24.565], [8.164, 9.331, 22.612], [9.917, 5.492, 23.095], [4.669, 2.824, 24.196], [2.432, 6.409, 17.569], [1.047, 4.155, 20.538], [1.132, 9.745, 20.431], [10.063, 5.696, 20.968], [8.167, 6.607, 22.804], [2.554, 2.739, 20.275], [10.206, 2.793, 20.708], [1.17, 4.078, 22.615], [6.548, 2.813, 16.997], [6.396, 10.263, 21.054], [2.542, 1.797, 18.395], [3.978, 6.293, 19.26], [6.4, 0.941, 17.769], [2.919, 1.676, 24.622], [2.917, 4.117, 24.573], [7.079, 8.132, 16.304], [6.752, 4.621, 17.904], [9.912, 1.677, 24.622], [2.919, 6.928, 24.622], [4.612, 1.761, 18.924], [8.359, 4.812, 16.462], [4.612, 3.073, 20.559], [3.065, 10.427, 17.501], [6.416, 9.368, 24.57], [8.168, 1.359, 22.796], [4.667, 6.606, 22.803], [3.211, 8.276, 19.316], [9.915, 0.241, 23.095], [2.049, 8.474, 17.519], [6.416, 6.925, 24.622], [9.917, 6.927, 24.621], [4.673, 9.33, 22.61], [4.664, 4.079, 22.614], [2.917, 0.242, 23.095], [5.727, 9.624, 18.584], [6.355, 2.575, 21.182], [1.166, 1.354, 22.812], [4.712, 9.325, 20.406], [4.669, 8.075, 24.194], [9.828, 10.426, 21.02], [2.917, 9.368, 24.564], [8.167, 2.825, 24.191], [8.244, 2.563, 20.567], [5.216, 4.56, 19.429], [8.167, 4.083, 22.609], [6.422, 1.674, 24.619], [8.166, 8.076, 24.196], [9.916, 4.119, 24.566], [6.419, 0.239, 23.094], [3.021, 10.381, 20.984], [0.798, 9.121, 16.225], [9.633, 6.768, 19.285], [6.673, 7.826, 18.215], [2.9, 5.422, 20.783], [1.167, 2.827, 24.199], [6.664, 5.791, 13.814], [2.918, 5.489, 23.099], [9.912, 9.368, 24.567], [0.491, 5.121, 18.752], [5.439, 7.427, 20.098], [5.196, 0.418, 16.013], [9.615, 1.959, 12.527], [1.797, 9.427, 12.818], [8.12, 9.932, 20.447], [1.818, 5.255, 10.804], [6.152, 1.352, 13.924], [8.233, 2.626, 14.181], [7.948, 0.5, 16.5], [0.629, 8.226, 19.202], [9.093, 2.48, 16.261], [8.236, 6.387, 13.198], [5.585, 7.508, 14.556], [9.191, 9.028, 15.533], [0.503, 4.914, 16.186], [5.382, 6.31, 17.609], [2.254, 2.922, 14.492], [8.055, 3.7, 19.059], [2.757, 0.395, 14.915], [7.876, 0.99, 19.292], [8.328, 8.459, 19.411]]}, "structure_after_r2SCAN": {"cell_angstrom": [10.5, 10.5, 30.0], "elements": "O O O O O O O O O O Si O O Si O Si O Si Si Si O O Si O Si Si O O O O O O O O O Si Si Si Si O O O O Si Si Si Si O O O O O O Si O Si Si Si O Si Si O O O Si O O O O O O O O O Hf O O Hf O O O O Hf Hf O Hf Hf O O O O O O O Hf Hf Hf O O O Hf O O O O Hf O O O O O Hf Hf O O O O Hf O O O Hf Hf O O Hf Hf O O O Hf O Hf O O Hf Hf O Hf O Hf O O O O La La Ga O La O O O La Ga La La O O O O O O O", "tags": "11111101011001100110110011000111111010000000110010101101010001010100000021221212222211112112111112211221111222121222221121212211222221111121221111111111111111111111", "positions_angstrom": [[1.084, 1.729, 16.477], [3.458, 8.423, 15.664], [8.606, 9.508, 10.639], [0.332, 0.216, 11.153], [9.169, 6.274, 11.529], [9.295, 6.368, 14.37], [4.453, 9.65, 7.139], [9.884, 8.912, 12.983], [8.537, 1.467, 6.69], [7.971, 0.171, 12.896], [2.999, 5.847, 11.81], [7.376, 3.233, 5.378], [0.946, 4.693, 7.379], [3.009, 3.129, 13.006], [5.798, 0.195, 11.001], [6.876, 3.673, 9.301], [5.668, 2.308, 6.902], [4.806, 9.551, 11.646], [1.237, 3.773, 10.656], [7.638, 4.477, 6.418], [7.6, 4.585, 10.395], [6.999, 2.113, 9.799], [7.037, 1.801, 6.163], [3.736, 7.984, 9.198], [1.529, 1.521, 14.957], [9.971, 10.116, 9.942], [4.227, 7.091, 6.791], [0.634, 2.072, 6.971], [2.06, 8.692, 7.273], [7.506, 8.129, 12.93], [3.294, 4.723, 12.943], [4.272, 5.875, 10.8], [5.053, 9.572, 13.253], [10.09, 3.909, 10.748], [9.621, 6.818, 16.865], [10.15, 5.696, 7.403], [1.327, 4.825, 17.141], [1.544, 3.213, 7.709], [5.978, 0.838, 9.55], [6.539, 0.26, 5.786], [0.088, 8.867, 9.105], [5.784, 6.479, 8.768], [7.687, 3.846, 7.916], [4.573, 2.698, 8.028], [3.579, 10.03, 15.802], [4.859, 7.108, 9.963], [0.469, 8.68, 7.523], [9.09, 5.178, 6.278], [5.462, 8.138, 11.053], [5.279, 3.87, 8.943], [0.196, 1.19, 14.131], [10.352, 9.984, 6.747], [1.74, 2.877, 11.915], [8.47, 9.257, 12.258], [9.738, 0.863, 8.878], [9.415, 5.632, 15.781], [5.798, 6.813, 7.161], [9.112, 5.216, 10.366], [4.536, 1.378, 8.984], [9.944, 0.983, 7.277], [3.575, 8.362, 7.609], [2.775, 7.221, 12.575], [6.461, 5.6, 6.332], [4.309, 2.258, 12.822], [6.073, 9.755, 7.002], [3.284, 9.811, 11.296], [9.519, 5.755, 8.896], [6.605, 8.215, 6.85], [3.15, 3.108, 7.368], [6.627, 10.364, 8.418], [1.504, 2.949, 9.296], [10.481, 7.232, 7.006], [4.48, 1.2, 22.413], [0.894, 0.464, 18.784], [0.978, 7.921, 23.803], [0.976, 9.175, 22.22], [2.332, 3.669, 17.615], [6.227, 5.337, 22.702], [7.564, 5.972, 18.437], [0.98, 6.45, 22.415], [6.226, 3.962, 24.173], [7.974, 9.177, 22.22], [9.728, 5.338, 22.703], [4.48, 2.67, 23.804], [2.232, 6.202, 17.176], [0.888, 3.987, 20.153], [0.935, 9.554, 20.061], [9.883, 5.526, 20.601], [7.977, 6.453, 22.413], [2.391, 2.543, 20.008], [10.028, 2.645, 20.333], [0.981, 3.924, 22.223], [6.29, 2.644, 16.599], [6.197, 10.086, 20.669], [2.356, 1.587, 18.153], [3.785, 6.095, 18.872], [6.207, 0.793, 17.478], [2.73, 1.522, 24.23], [2.727, 3.963, 24.181], [6.88, 7.941, 15.984], [6.547, 4.438, 17.513], [9.723, 1.524, 24.23], [2.73, 6.774, 24.231], [4.449, 1.556, 18.628], [8.178, 4.653, 16.14], [4.45, 2.902, 20.222], [2.845, 10.221, 17.244], [6.227, 9.214, 24.178], [7.978, 1.205, 22.404], [4.478, 6.452, 22.411], [2.996, 8.066, 18.955], [9.725, 0.087, 22.704], [1.821, 8.256, 17.152], [6.226, 6.771, 24.23], [9.728, 6.773, 24.229], [4.484, 9.176, 22.218], [4.475, 3.925, 22.222], [2.727, 0.088, 22.703], [5.544, 9.437, 18.22], [6.204, 2.433, 20.833], [0.977, 1.2, 22.42], [4.511, 9.144, 20.01], [4.479, 7.921, 23.802], [9.636, 10.246, 20.646], [2.728, 9.214, 24.172], [7.978, 2.671, 23.799], [8.078, 2.389, 20.183], [5.045, 4.376, 19.075], [7.978, 3.929, 22.217], [6.232, 1.52, 24.227], [7.977, 7.922, 23.804], [9.726, 3.965, 24.174], [6.23, 0.085, 22.702], [2.829, 10.214, 20.581], [0.645, 8.955, 15.825], [9.424, 6.592, 18.931], [6.466, 7.625, 17.871], [2.713, 5.251, 20.417], [0.978, 2.673, 23.807], [6.492, 5.659, 13.483], [2.729, 5.335, 22.707], [9.723, 9.215, 24.175], [0.266, 4.946, 18.389], [5.227, 7.237, 19.728], [4.99, 0.282, 15.825], [9.472, 1.924, 12.335], [1.673, 9.317, 12.761], [7.928, 9.74, 20.092], [1.802, 5.271, 10.82], [6.108, 1.323, 13.908], [8.18, 2.589, 14.024], [7.744, 0.387, 16.163], [0.418, 8.059, 18.829], [9.003, 2.339, 16.1], [8.066, 6.322, 12.981], [5.301, 7.331, 14.188], [8.959, 8.882, 15.268], [0.308, 4.681, 15.854], [5.173, 6.112, 17.233], [2.293, 2.852, 14.442], [7.88, 3.439, 18.604], [2.606, 0.284, 14.691], [7.717, 0.795, 18.95], [8.128, 8.281, 19.034]]}, "run_times": ["melt and quench of 2 cells with the learned potential PET-MAD, 64 runs (164 atoms): 2,234 to 7,259 s each on 4 vCPUs (AMD EPYC, Intel Xeon).", "r²SCAN relaxation, 128 runs (164 atoms): 120 to 1,363 s each on 16 vCPUs (AMD EPYC, Intel Xeon).", "HSE06 single point, 4 runs (164 atoms): 431 to 812 s each on 16 vCPUs (AMD EPYC, Intel Xeon)."]}